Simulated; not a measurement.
{"formula": "Nb6RuIr5", "space_group": "C2/m", "property": "Bader charges", "method": {"name": "r²SCAN, with Bader's analysis of the density", "program": "our DFT code", "known_error": "In our tests on over 100 crystals, our DFT code's and VASP's mean charges of an element differed by 0.01 e in the median, and by about 0.3 e at most, in perchlorates, where our DFT code's match a calculation with all the electrons."}, "notes": ["Sites are numbered by element in the order of the structure's list, and are given only where an element's atoms differ by 0.05 e or more.", "A Bader charge is not an oxidation state: in a salt it's usually smaller, and in an alloy it also counts how the atoms share the space.", "Our own script averages the atoms' charges, and gives any maximum of the density on a bond between two like atoms of a non-metal or metalloid to those atoms.", "Electrons between the atoms, as in an electride, count as an atom's unless the density has a maximum there.", "The values leave out spin–orbit coupling."], "values": {"mean_charges_e": {"Nb": 1.2, "Ru": -0.8, "Ir": -1.28}, "charges_of_unlike_sites_e": {"Ir1": -1.35, "Ir2": -1.29, "Ir3": -1.24}, "mean_basin_volumes_Å3": {"Nb": 12.8, "Ru": 17.1, "Ir": 19.2}}, "structure": {"cell": {"a": 13.812, "b": 5.758, "c": 4.787, "beta": 93.36}, "sites": [["Nb", "4g", 0, 0.2491, 0], ["Nb", "8j", 0.166, 0.2495, 0.6623], ["Ru", "2c", 0, 0, 0.5], ["Ir", "2d", 0, 0.5, 0.5], ["Ir", "4i", 0.1678, 0, 0.1628], ["Ir", "4i", 0.3337, 0, 0.835]], "relaxed_in": "r²SCAN", "starting_structure": "a calculated one from the Alexandria database"}, "ground_state": {"method": "r²SCAN", "program": "our DFT code", "energy_above_hull_meV_per_atom": 47, "magnetic_order": "none"}, "run_times": {"this_property": ["Our DFT code, r²SCAN single point with Bader charges (12 atoms, 480 k-points): 19 s on 16 vCPUs (AMD EPYC)."]}}